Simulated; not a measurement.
{"formula": "Na4Li5(BO3)3", "space_group": "C2/c", "property": "infrared spectrum", "method": {"name": "r²SCAN, from the harmonic vibrations at Γ and the Born charges", "program": "dft", "known_error": "In our tests of r²SCAN on 200 measured infrared and Raman lines of 41 crystals, half of the frequencies were within 1.6% and nine in ten within 7%, soft ones worst, but no intensity was compared with a measurement."}, "notes": ["By symmetry, the optical modes are 30Ag + 33Bg, seen in Raman spectra alone; and 29Au + 31Bu, seen in infrared spectra alone.", "The lines are at their harmonic, transverse frequencies. Stability away from Γ wasn't calculated. Only some are described one by one, mostly the strongest. Intensities are areas, averaged over directions and for a mole of the formula as it's written. A relative one has the largest as 100, and is null where symmetry forbids the line. Brackets give the direction of the field that is absorbed. Only the main shares of the kinetic energy are given. A line with no motion named may still stretch bonds.", "The remaining notes are on the crystal's structure and ground state.", "The gap in r²SCAN is typically 20 to 30% too narrow, by our tests."], "caution": "Some of these results are doubtful; see the notes after them.", "values": {"infrared_active_lines": 60, "strongest_line_cm-1": 1208, "its_intensity_km_per_mol": 1564, "total_intensity_km_per_mol": 10642, "highest_polar_longitudinal_frequency_cm-1": 1367, "lines": [{"frequency_cm-1": 78, "symmetry": "Bu (⊥ b)", "relative_intensity": 6, "raman_active": false, "kinetic_energy": "O 48%, Na 35%, Li 16%"}, {"frequency_cm-1": 443, "symmetry": "Bu (⊥ b)", "relative_intensity": 25, "raman_active": false, "kinetic_energy": "Li 79%, O 18%"}, {"frequency_cm-1": 447, "symmetry": "Au (∥ b)", "relative_intensity": 29, "raman_active": false, "kinetic_energy": "Li 85%"}, {"frequency_cm-1": 463, "symmetry": "Bu (⊥ b)", "relative_intensity": 40, "raman_active": false, "kinetic_energy": "Li 82%, O 16%"}, {"frequency_cm-1": 1208, "symmetry": "Bu (⊥ b)", "relative_intensity": 100, "raman_active": false, "kinetic_energy": "B 74%, O 25%", "motion": "stretches B–O antisymmetrically"}, {"frequency_cm-1": 1254, "symmetry": "Bu (⊥ b)", "relative_intensity": 69, "raman_active": false, "kinetic_energy": "B 74%, O 25%", "motion": "stretches B–O antisymmetrically"}, {"frequency_cm-1": 1283, "symmetry": "Bu (⊥ b)", "relative_intensity": 97, "raman_active": false, "kinetic_energy": "B 73%, O 26%", "motion": "stretches B–O antisymmetrically"}, {"frequency_cm-1": 1293, "symmetry": "Au (∥ b)", "relative_intensity": 28, "raman_active": false, "kinetic_energy": "B 73%, O 26%", "motion": "stretches B–O antisymmetrically"}, {"frequency_cm-1": 1307, "symmetry": "Au (∥ b)", "relative_intensity": 68, "raman_active": false, "kinetic_energy": "B 73%, O 26%", "motion": "stretches B–O antisymmetrically"}, {"frequency_cm-1": 1346, "symmetry": "Bg", "relative_intensity": null, "raman_active": true, "kinetic_energy": "B 70%, O 30%", "motion": "stretches B–O antisymmetrically"}], "all_absorbing_lines_cm-1": [78, 92, 93, 99, 140, 140, 150, 157, 173, 174, 184, 199, 206, 208, 213, 231, 231, 237, 238, 248, 256, 266, 276, 281, 302, 303, 314, 330, 396, 396, 404, 424, 443, 447, 456, 463, 489, 500, 528, 543, 559, 562, 602, 606, 609, 623, 633, 687, 760, 766, 774, 908, 913, 957, 1208, 1217, 1254, 1283, 1293, 1307], "their_relative_intensities": [6, 3, 0, 2, 6, 1, 6, 0, 0, 2, 5, 8, 4, 2, 2, 5, 1, 1, 2, 2, 1, 5, 8, 15, 2, 1, 2, 7, 1, 15, 5, 6, 25, 29, 0, 40, 9, 4, 5, 8, 5, 18, 1, 0, 6, 4, 0, 1, 4, 18, 10, 1, 1, 0, 100, 4, 69, 97, 28, 68]}, "structure": {"cell": {"a": 12.369, "b": 7.299, "c": 9.73, "beta": 107.62}, "sites": [["Na", "8f", 0.1213, 0.2422, 0.0152], ["Na", "8f", 0.2215, 0.4448, 0.2849], ["Li", "4e", 0, 0.2782, 0.25], ["Li", "8f", 0.0455, 0.0312, 0.6397], ["Li", "8f", 0.0928, 0.3898, 0.5116], ["B", "4e", 0, 0.6049, 0.25], ["B", "8f", 0.1676, 0.0845, 0.4039], ["O", "4e", 0, 0.7929, 0.25], ["O", "8f", 0.0275, 0.4943, 0.6448], ["O", "8f", 0.0879, 0.1205, 0.4763], ["O", "8f", 0.1456, 0.1463, 0.2631], ["O", "8f", 0.2365, 0.4855, 0.0291]], "relaxed_in": "r²SCAN", "starting_structure": "a measured one from the Crystallography Open Database"}, "ground_state": {"method": "r²SCAN", "program": "dft", "energy_above_hull_meV_per_atom": 0, "magnetic_order": "none"}, "notes_on_the_results": {"notes": ["The second strongest line, at 1283 cm⁻¹, is 97% as strong as the strongest, so a small error could make them change places.", "The Born charges, as means over directions and each element's atoms, are 1.07 for Na, 0.97 for Li, 1.81 for B and −1.62 for O."]}, "run_times": {"this_property": ["r²SCAN DFPT Γ-point phonons, permittivity and Born charges with their ground state (42 atoms, 24 k-points): 31 min on 16 vCPUs (AMD EPYC)."]}}